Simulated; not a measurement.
{"formula": "Zr2Zn2InGa", "space_group": "P-6m2", "property": "relaxed structure and formation energy", "method": {"name": "r²SCAN", "program": "dft", "known_error": "On alloys and other crystals with few anions or none in our tests, it missed measured formation enthalpies by 0.05 eV per atom and volumes by 1.5% on average. Its competing phases and elements may have used any of our builds. Put on one zero, their energies agreed within 0.13 meV per atom in nine of ten, but about one magnetic run in fifty ended in another state."}, "notes": ["A learned potential took the relaxation's first steps, and DFT finished it. No distortion of lower symmetry was looked for, except any that an order of spins or orbitals brings, so the crystal may be unstable against one.", "The hull is built from a list of measured and predicted phases of these elements, in the same method. Most of those were relaxed by a learned potential and then loosely by DFT, which in a few left the potential's cell as it was.", "In our tests the cohesive energies of 22 transition metals missed by 0.4 eV per atom on average, and a compound carries its elements' errors in proportion.", "The states at the Fermi level are averaged over about 0.1 eV.", "A label such as Zn1 counts that element's sites, in the structure's order.", "Our list of phases has no other structure of this formula, so none was compared."], "structure": {"cell": {"a": 4.414, "c": 6.506}, "sites": [["Zr", "2g", 0, 0, 0.2412], ["Zn", "1c", "1/3", "2/3", 0], ["Zn", "1f", "2/3", "1/3", 0.5], ["In", "1d", "1/3", "2/3", 0.5], ["Ga", "1e", "2/3", "1/3", 0]], "relaxed_in": "r²SCAN", "before_relaxation": {"source": "a calculated one from the Open Quantum Materials Database", "space_group": "P-6m2", "cell": {"a": 4.452, "c": 6.51}, "sites": [["Zr", "2g", 0, 0, 0.2405], ["Zn", "1c", "1/3", "2/3", 0], ["Zn", "1f", "2/3", "1/3", 0.5], ["In", "1d", "1/3", "2/3", 0.5], ["Ga", "1e", "2/3", "1/3", 0]]}}, "values": {"formation_energy_eV_per_atom": -0.433, "energy_above_hull_meV_per_atom": 49, "cohesive_energy_eV_per_atom": 3.69, "band_gap_eV": 0.0, "states_at_fermi_level_per_eV_per_atom": 0.36, "unenhanced_sommerfeld_coefficient_mJ_per_K2_per_mol_of_atoms": 0.86, "density_g_per_cm3": 7.53, "volume_Å3_per_atom": 18.3, "magnetic_order": "none", "dimensions_of_bonding": 3, "is_polar": false, "nearest_neighbours_Å": {"Zn–Ga": 2.55, "Zn–In": 2.55, "Zr–Zn": 2.99}, "neighbours": {"Zr": "6 Zn (3 at 2.99 and 3 at 3.05 Å), 3 Ga at 2.99 Å, 3 In at 3.05 Å and 2 Zr at 3.14 and 3.37 Å", "Zn1": "3 Ga at 2.55 Å, 6 Zr at 2.99 Å and 2 In at 3.25 Å", "Zn2": "3 In at 2.55 Å, 6 Zr at 3.05 Å and 2 Ga at 3.25 Å", "In": "5 Zn (3 at 2.55 and 2 at 3.25 Å) and 6 Zr at 3.05 Å", "Ga": "5 Zn (3 at 2.55 and 2 at 3.25 Å) and 6 Zr at 2.99 Å"}, "lowest_mixture_of_other_formulas": [{"formula": "Zr2Zn3In3", "space_group": "Pmmm", "share_of_atoms": 0.444, "formation_energy_eV_per_atom": -0.371, "structure_is_by_analogy": true}, {"formula": "ZrGa", "space_group": "I4_1/amd", "share_of_atoms": 0.222, "formation_energy_eV_per_atom": -0.724, "structure_is_from": "the Materials Project"}, {"formula": "ZrZn2", "space_group": "Fd-3m", "share_of_atoms": 0.167, "formation_energy_eV_per_atom": -0.374, "structure_is_from": "the Materials Project"}, {"formula": "ZrZnGa", "space_group": "Pnma", "share_of_atoms": 0.167, "formation_energy_eV_per_atom": -0.561, "structure_is_by_analogy": true}], "energy_above_that_mixture_meV_per_atom": 49}, "notes_on_the_results": {"notes": ["The formation energy is relative to ω-Zr (lower in r²SCAN than its usual form), hcp Zn, tetragonal In and α-Ga.", "No lower state came from starting with parallel spins."]}, "run_times": {"relaxation_and_ground_state": ["The learned potential PET-MAD, first guess at the structure, which DFT may not use (6 atoms): 9 s on 4 vCPUs (AMD EPYC).", "r²SCAN single point, 5 runs (6 atoms): from 7 s (384 k-points, light settings) to 13 s (968 k-points) on 4 vCPUs (AMD EPYC), summing to 51 s.", "r²SCAN relaxation (6 atoms, 486 k-points, 5 steps): 15 s on 4 vCPUs (AMD EPYC).", "r²SCAN relaxation (6 atoms, 968 k-points, 3 steps): 8 s on 16 vCPUs (AMD EPYC).", "r²SCAN single point with band energies (6 atoms, 486 k-points, bands at 174 k-points): 17 s on 4 vCPUs (AMD EPYC).", "Together these used 8.3 vCPU-minutes."]}}